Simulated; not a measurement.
{"formula": "Sr5Ga2P6", "space_group": "Pbam", "property": "spin–orbit splittings at the band edges", "method": {"name": "r²SCAN with spin–orbit coupling", "program": "dft", "known_error": "In our tests on 11 semiconductors with no atom heavier than tellurium, r²SCAN's split-off energies were typically 5% under the measured ones (in Carrier and Wei, arXiv:cond-mat/0403409), while its gaps are usually too narrow, and its spin splittings have had only one test against measurement (Sakano et al., arXiv:1205.3005)."}, "notes": ["The bands, and so the gap, were made self-consistent with spin–orbit coupling, with no atom moved.", "The crystal has an inversion, which with time reversal keeps every level twofold, so no band's spins are split.", "Coordinates of k are in the reciprocal axes of the conventional cell."], "caution": "The crystal's structure or ground state is in some doubt; see the notes after the results.", "structure": {"cell": {"a": 11.736, "b": 13.356, "c": 4.13}, "sites": [["Sr", "2a", 0, 0, 0], ["Sr", "4g", 0.0818, 0.2581, 0], ["Sr", "4g", 0.1754, 0.5153, 0], ["Ga", "4h", 0.1813, 0.7127, 0.5], ["P", "4g", 0.1636, 0.8101, 0], ["P", "4h", 0.0093, 0.4161, 0.5], ["P", "4h", 0.1589, 0.1037, 0.5]], "relaxed_in": "r²SCAN+rVV10", "starting_structure": "a calculated one from the Alexandria database"}, "values": {"r²SCAN_gap_without_the_coupling_eV": 0.35, "r²SCAN_gap_with_the_coupling_eV": 0.35, "valence_top_at": "near k = (0, 0.42, 0)", "conduction_bottom_at": "near k = (0, 0.33, 0)", "valence_spin_splitting_meV": 0, "valence_spin_splitting_coefficient_α_eV_Å": 0, "conduction_spin_splitting_meV": 0, "conduction_spin_splitting_coefficient_α_eV_Å": 0}, "ground_state": {"method": "r²SCAN+rVV10", "program": "dft", "energy_above_hull_meV_per_atom": 18, "magnetic_order": "none"}, "notes_on_the_results": {"notes": ["Without the coupling, neither edge is a threefold level that lies clear of the other bands, so no split-off energy is given.", "The remaining notes are on the crystal's structure and ground state.", "In r²SCAN+rVV10, a gap as narrow as this crystal's is often half the real one, or less."]}, "run_times": {"this_property": ["r²SCAN single point (26 atoms, 20 k-points): 17 s on 4 vCPUs (AMD EPYC).", "r²SCAN single point (26 atoms, 72 k-points): 13 s on 16 vCPUs (AMD EPYC).", "r²SCAN single point with band energies, 3 runs (26 atoms, 40 k-points): from 13 s (bands at 13 k-points) to 29 s (bands at 74 k-points) on 16 vCPUs (AMD EPYC), summing to 56 s.", "r²SCAN+SOC single point with band energies (26 atoms, 24 k-points, with a search for the band edges over many further k-points): 53 s on 16 vCPUs (AMD EPYC).", "Together these used 34 vCPU-minutes."]}}